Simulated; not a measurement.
{"formula": "CsVPS5", "space_group": "P-1", "property": "electric field gradients and quadrupole couplings", "method": {"name": "r²SCAN+rVV10", "program": "dft", "known_error": "In our tests on 74 crystals, none a known magnet or with a U, 83 quadrupole couplings lay typically 10% from the measured ones, but small ones can be far off, and in four salts with nearly degenerate d orbitals Fe's Mössbauer splittings were mostly 1.6 to 3 times too large."}, "notes": ["The gradients are for atoms at rest. Vzz is the tensor's principal value of largest size. A coupling is the size of eQVzz/h, for the isotope's tabulated quadrupole moment Q (Stone, IAEA, INDC(NDS)-0833, 2021). A site's number counts its element's sites in the structure's order.", "The gradients are those of the magnetic state, whose order, uneven filling of the orbitals or slight distortion can give a site a gradient or an asymmetry that the structure's symmetry forbids. Where it makes a site's atoms differ, the largest is given. An NQR line leaves out the hyperfine field of that order, which would split it.", "The remaining notes are on the crystal's structure and ground state.", "r²SCAN+rVV10 can choose the wrong magnetic order, or give one to a crystal that really has none."], "caution": "Some of these results are doubtful; see the notes after them.", "structure": {"cell": {"a": 6.985, "b": 6.84, "c": 9.088, "alpha": 100.77, "beta": 104.6, "gamma": 92.54}, "sites": [["Cs", "2i", 0.1853, 0.2369, 0.5019], ["V", "2i", 0.2114, 0.9996, 0.0007], ["P", "2i", 0.4019, 0.7901, 0.7314], ["S", "2i", 0.0333, 0.8445, 0.1256], ["S", "2i", 0.193, 0.6824, 0.828], ["S", "2i", 0.3195, 0.7373, 0.5014], ["S", "2i", 0.3346, 0.3159, 0.1715], ["S", "2i", 0.452, 0.089, 0.8408]], "relaxed_in": "r²SCAN+rVV10", "starting_structure": "a guess, made by putting other elements into another crystal's structure, and relaxing or resizing it with learned potentials"}, "values": {"sites": {"Cs": {"Vzz_1e21_V_per_m2": -5.16, "asymmetry": 0.97, "isotope": "133Cs", "quadrupole_coupling_size_MHz": 0.428, "highest_NQR_line_MHz": 0.082}, "V": {"Vzz_1e21_V_per_m2": -4.58, "asymmetry": 0.11, "Vzz_axis": "at 40° to its shortest bond (to S)", "isotope": "51V", "quadrupole_coupling_size_MHz": 5.76, "highest_NQR_line_MHz": 1.23}, "P": {"Vzz_1e21_V_per_m2": -2.33, "asymmetry": 0.55}, "S1": {"Vzz_1e21_V_per_m2": -4.64, "asymmetry": 0.9, "isotope": "33S", "quadrupole_coupling_size_MHz": 7.78, "highest_NQR_line_MHz": 4.38}, "S2": {"Vzz_1e21_V_per_m2": 15.1, "asymmetry": 0.63, "isotope": "33S", "quadrupole_coupling_size_MHz": 25.3, "highest_NQR_line_MHz": 13.4}, "S3": {"Vzz_1e21_V_per_m2": 17.6, "asymmetry": 0.12, "isotope": "33S", "quadrupole_coupling_size_MHz": 29.6, "highest_NQR_line_MHz": 14.8}, "S4": {"Vzz_1e21_V_per_m2": 15.1, "asymmetry": 0.6, "isotope": "33S", "quadrupole_coupling_size_MHz": 25.4, "highest_NQR_line_MHz": 13.5}, "S5": {"Vzz_1e21_V_per_m2": 13.3, "asymmetry": 0.43, "isotope": "33S", "quadrupole_coupling_size_MHz": 22.2, "highest_NQR_line_MHz": 11.5}}}, "ground_state": {"method": "r²SCAN+rVV10", "program": "dft", "energy_above_hull_meV_per_atom": 7, "magnetic_order": "ferromagnetic", "kind_of_order_is_decided_in_this_method": false}, "notes_on_the_results": {"notes": ["By Löwdin's projections, V's d orbitals hold 3.66 electrons, and dxy + dx²−y² − (dxz + dyz)/2 − dz² is −0.27, with z along the axis of Vzz. These counts move charge from anions to cations, so they compare only between sites with like neighbours, and to about 0.03 electron. A positive imbalance makes Vzz more positive, but uneven p orbitals, which aren't counted, often outweigh it.", "Where the asymmetry is near 1, Vzz's sign and axis say little.", "The remaining notes are on the crystal's structure and ground state.", "The crystal's relaxation moved far from the starting structure.", "The magnetic order is undecided, since the lowest states are too close to rank with confidence.", "Calculated moments can open a gap as narrow as this crystal's in one that is really a metal, as r²SCAN's do in TaSe₂, though a real gap may also be wider."]}, "run_times": {"this_property": ["r²SCAN+rVV10 single point with electric field gradients (16 atoms, 112 k-points, spin-polarised): 6.5 min on 16 vCPUs (Intel Xeon).", "r²SCAN+rVV10 single point (16 atoms, 112 k-points, spin-polarised): 3.3 min on 16 vCPUs (AMD EPYC).", "Together these used 2.6 vCPU-hours."]}}